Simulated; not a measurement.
{"formula": "SrMg2VF8", "space_group": "Cmmm", "property": "infrared spectrum", "method": {"name": "r²SCAN+U (U = 1 eV on V), from the harmonic vibrations at Γ and the Born charges, with those charges from Berry phases, and with the electronic permittivity in HSE06", "program": "dft", "known_error": "In our tests of r²SCAN on 200 measured infrared and Raman lines of 41 crystals, half of the frequencies were within 1.6% and nine in ten within 7%, soft ones worst, but no intensity was compared with a measurement; none of those tests was on a magnet."}, "notes": ["In our tests HSE06's electronic permittivity was 5% below the measured one in MnO, and 7 to 25% below PBEsol+U's in four oxides.", "By symmetry, the optical modes are 5Ag + 3B1g + 3B2g + 4B3g, seen in Raman spectra alone; 6B1u + 5B2u + 6B3u, seen in infrared spectra alone; and Au, seen in neither.", "Only a few kinds of bond are examined in naming a mode's motion, so it may also stretch others.", "The lines are at their harmonic, transverse frequencies. Stability away from Γ wasn't calculated. Intensities are areas, averaged over directions and for a mole of the formula as it's written. A relative one has the largest as 100, and is null where symmetry forbids the line. Brackets give the direction of the field that is absorbed. Only the main shares of the kinetic energy are given.", "The remaining notes are on the crystal's structure and ground state.", "In our tests on five chlorides and bromides, the gap in r²SCAN with a U was up to 1.5 eV too narrow. We have tested no fluoride, whose gap may be several eV too narrow.", "r²SCAN+U can choose the wrong magnetic order, or give one to a crystal that really has none."], "caution": "Some of these results are doubtful; see the notes after them.", "structure": {"cell": {"a": 6.919, "b": 7.05, "c": 6.487}, "sites": [["Sr", "2a", 0, 0, 0], ["Mg", "4l", 0, 0.5, 0.2615], ["V", "2d", 0, 0, 0.5], ["F", "4i", 0, 0.3318, 0], ["F", "4j", 0, 0.3058, 0.5], ["F", "8o", 0.2186, 0, 0.28]], "relaxed_in": "r²SCAN+U (U = 1 eV on V)", "starting_structure": "a calculated one from the Alexandria database"}, "values": {"infrared_active_lines": 17, "strongest_line_cm-1": 495, "its_intensity_km_per_mol": 805, "total_intensity_km_per_mol": 3019, "highest_polar_longitudinal_frequency_cm-1": 622, "lines": [{"frequency_cm-1": 31, "symmetry": "B1g", "relative_intensity": null, "raman_active": true, "kinetic_energy": "F 100%"}, {"frequency_cm-1": 60, "symmetry": "B3u (∥ a)", "relative_intensity": 7, "raman_active": false, "kinetic_energy": "Sr 50%, F 43%"}, {"frequency_cm-1": 100, "symmetry": "B2u (∥ b)", "relative_intensity": 6, "raman_active": false, "kinetic_energy": "Sr 47%, F 39%"}, {"frequency_cm-1": 131, "symmetry": "B3g", "relative_intensity": null, "raman_active": true, "kinetic_energy": "F 99%"}, {"frequency_cm-1": 147, "symmetry": "B1u (∥ c)", "relative_intensity": 0, "raman_active": false, "kinetic_energy": "Sr 34%, F 33%, Mg 30%"}, {"frequency_cm-1": 165, "symmetry": "B1g", "relative_intensity": null, "raman_active": true, "kinetic_energy": "F 100%"}, {"frequency_cm-1": 176, "symmetry": "Au", "relative_intensity": null, "raman_active": false, "kinetic_energy": "F 100%"}, {"frequency_cm-1": 193, "symmetry": "B3u (∥ a)", "relative_intensity": 0, "raman_active": false, "kinetic_energy": "F 72%, V 17%"}, {"frequency_cm-1": 201, "symmetry": "B3g", "relative_intensity": null, "raman_active": true, "kinetic_energy": "F 98%", "motion": "stretches Mg–F"}, {"frequency_cm-1": 205, "symmetry": "B2u (∥ b)", "relative_intensity": 16, "raman_active": false, "kinetic_energy": "F 62%, V 31%"}, {"frequency_cm-1": 218, "symmetry": "B3g", "relative_intensity": null, "raman_active": true, "kinetic_energy": "Mg 82%, F 18%"}, {"frequency_cm-1": 235, "symmetry": "B3u (∥ a)", "relative_intensity": 16, "raman_active": false, "kinetic_energy": "F 77%, V 20%"}, {"frequency_cm-1": 243, "symmetry": "B1u (∥ c)", "relative_intensity": 11, "raman_active": false, "kinetic_energy": "V 42%, Sr 28%, F 23%"}, {"frequency_cm-1": 262, "symmetry": "B1g", "relative_intensity": null, "raman_active": true, "kinetic_energy": "F 100%"}, {"frequency_cm-1": 272, "symmetry": "B3g", "relative_intensity": null, "raman_active": true, "kinetic_energy": "F 85%", "motion": "stretches Mg–F"}, {"frequency_cm-1": 277, "symmetry": "B2g", "relative_intensity": null, "raman_active": true, "kinetic_energy": "Mg 53%, F 47%"}, {"frequency_cm-1": 293, "symmetry": "B1u (∥ c)", "relative_intensity": 10, "raman_active": false, "kinetic_energy": "F 97%", "motion": "stretches Mg–F"}, {"frequency_cm-1": 299, "symmetry": "B2u (∥ b)", "relative_intensity": 6, "raman_active": false, "kinetic_energy": "V 34%, Mg 32%, F 22%", "motion": "stretches V–F"}, {"frequency_cm-1": 307, "symmetry": "B1u (∥ c)", "relative_intensity": 77, "raman_active": false, "kinetic_energy": "F 51%, Mg 46%", "motion": "stretches Mg–F"}, {"frequency_cm-1": 320, "symmetry": "B2g", "relative_intensity": null, "raman_active": true, "kinetic_energy": "F 96%"}, {"frequency_cm-1": 323, "symmetry": "B2u (∥ b)", "relative_intensity": 6, "raman_active": false, "kinetic_energy": "F 75%", "motion": "stretches V–F and Mg–F"}, {"frequency_cm-1": 333, "symmetry": "Ag", "relative_intensity": null, "raman_active": true, "kinetic_energy": "F 62%, Mg 38%"}, {"frequency_cm-1": 355, "symmetry": "B3u (∥ a)", "relative_intensity": 0, "raman_active": false, "kinetic_energy": "F 84%"}, {"frequency_cm-1": 359, "symmetry": "B1u (∥ c)", "relative_intensity": 22, "raman_active": false, "kinetic_energy": "F 73%, V 18%"}, {"frequency_cm-1": 361, "symmetry": "B2u (∥ b)", "relative_intensity": 88, "raman_active": false, "kinetic_energy": "F 57%, Mg 41%", "motion": "stretches Mg–F"}, {"frequency_cm-1": 366, "symmetry": "Ag", "relative_intensity": null, "raman_active": true, "kinetic_energy": "F 92%", "motion": "stretches Mg–F and V–F"}, {"frequency_cm-1": 397, "symmetry": "B3u (∥ a)", "relative_intensity": 2, "raman_active": false, "kinetic_energy": "Mg 45%, V 34%, F 20%", "motion": "stretches V–F"}, {"frequency_cm-1": 429, "symmetry": "Ag", "relative_intensity": null, "raman_active": true, "kinetic_energy": "F 58%, Mg 42%"}, {"frequency_cm-1": 467, "symmetry": "B1u (∥ c)", "relative_intensity": 7, "raman_active": false, "kinetic_energy": "F 78%, V 18%", "motion": "stretches V–F"}, {"frequency_cm-1": 475, "symmetry": "Ag", "relative_intensity": null, "raman_active": true, "kinetic_energy": "F 87%", "motion": "stretches Mg–F"}, {"frequency_cm-1": 489, "symmetry": "B2g", "relative_intensity": null, "raman_active": true, "kinetic_energy": "F 57%, Mg 43%", "motion": "stretches Mg–F"}, {"frequency_cm-1": 495, "symmetry": "B3u (∥ a)", "relative_intensity": 100, "raman_active": false, "kinetic_energy": "F 60%, Mg 33%", "motion": "stretches Mg–F"}, {"frequency_cm-1": 509, "symmetry": "Ag", "relative_intensity": null, "raman_active": true, "kinetic_energy": "F 100%"}]}, "ground_state": {"method": "r²SCAN+U", "program": "dft", "energy_above_hull_meV_per_atom": 86, "magnetic_order": "ferromagnetic", "kind_of_order_is_decided_in_this_method": false}, "notes_on_the_results": {"notes": ["The second strongest line, at 361 cm⁻¹, is 88% as strong as the strongest, so a small error could make them change places.", "The Born charges, as means over directions and each element's atoms, are 2.44 for Sr, 2.10 for Mg, 1.95 for V and −1.07 for F. A line's dipole needn't follow from the mean Born charges, since their principal values run from −1.48 to −0.66 for F.", "The remaining notes are on the crystal's structure and ground state.", "The magnetic order is undecided, since the lowest states are too close to rank with confidence.", "The gap depends on the order: in r²SCAN+U and on the same k-points, another state, with opposed spins and no net moment, has a gap that is 0.09 eV wider."]}, "run_times": {"this_property": ["r²SCAN+U finite-difference Γ-point phonons with their ground state (12 atoms, 96 k-points, spin-polarised): 43 s on 16 vCPUs (AMD EPYC).", "r²SCAN+U single point with Berry-phase polarisation, 9 runs (12 atoms, 180 k-points, spin-polarised): 17 to 59 s each on 4 vCPUs (Intel Xeon), summing to 5.5 min.", "r²SCAN+U single point with Berry-phase polarisation, 9 runs (12 atoms, 180 k-points, spin-polarised): 7 to 30 s each on 16 vCPUs, summing to 2.7 min.", "HSE06 single point (12 atoms, 32 k-points, spin-polarised): 9 s on 16 vCPUs (AMD EPYC).", "HSE06 DFPT permittivity and Born charges with their ground state (12 atoms, 32 k-points, further k-points of its own for the field's response, spin-polarised): 21 min on 16 vCPUs (Intel Xeon).", "Together these used 6.8 vCPU-hours."]}}